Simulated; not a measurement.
{"formula": "Pt6InSn", "space_group": "P4/mmm", "property": "optical response and colour of a metal", "method": {"name": "r²SCAN", "program": "dft", "known_error": "In our tests on 21 metals, its reflectance near 633 nm missed the measured one by 4 percentage points in the median, but by 19 to 28 in copper, TiN and AuAl₂, and in an earlier test by 38 in VN."}, "notes": ["The spectrum is that of independent particles, without local fields or spin–orbit coupling. The free electrons' damping isn't calculated, but taken as 0.1 eV. The transitions between bands are smeared by 0.1 eV, and their lifetimes, which would smooth peaks and dips, are left out.", "A reflectance is a flat surface's at normal incidence, and the colour is that of its mirror reflection in daylight. They and ε are means over polarisations. The film is free-standing and has that mean ε, and the sunlight is AM1.5G. The sphere is far smaller than the wavelength, and a value for a range is a mean over photon energy.", "The lowest plasmon is taken as the first energy at which ε₁ rises through zero with an ε₂ under 2, or under 5 if that zero is sharp. The strongest peak of energy loss can lie far higher. Over 8 eV ε₁ often grazes zero, so the plasmon can be many eV wide, and another zero could have counted. Its energy hasn't been tested against measurement."], "structure": {"cell": {"a": 4.017, "c": 8.039}, "sites": [["Pt", "1a", 0, 0, 0], ["Pt", "1b", 0, 0, 0.5], ["Pt", "4i", 0, 0.5, 0.2505], ["In", "1c", 0.5, 0.5, 0], ["Sn", "1d", 0.5, 0.5, 0.5]], "relaxed_in": "r²SCAN", "starting_structure": "a calculated one from the Alexandria database"}, "values": {"unscreened_plasma_energy_of_free_electrons_eV": 2.95, "polarisation_of_plasmon_and_onset": "none, as they are those of the mean ε", "lowest_plasmon_eV": 19.99, "interband_onset_eV": null, "reflectance_percent": {"450 nm": 60, "550 nm": 66, "633 nm": 64, "650 nm": 64}, "permittivity_at_633_nm": {"ε1": 3.3, "ε2": 42}, "interband_ε2": {"0.5 eV": 13, "0.75 eV": 25, "1 eV": 33, "1.25 eV": 31, "1.5 eV": 44, "2 eV": 41, "3 eV": 16, "5 eV": 6.8}, "colour_CIELAB": {"L*": 85, "a*": -5, "b*": 4, "C*": 7}, "sunlight_absorbed_by_an_opaque_piece_percent": 39, "daylight_through_a_10_nm_film_percent": 10, "width_of_hyperbolic_range_eV": 0.0, "absorption_of_a_small_sphere_in_water_um2_per_um3": {"400 to 700 nm": 11, "700 to 1350 nm": 2.3}, "mean_interband_ε2_from_800_to_2500_nm": 30}, "ground_state": {"method": "r²SCAN", "program": "dft", "energy_above_hull_meV_per_atom": 0, "magnetic_order": "none"}, "notes_on_the_results": {"notes": ["The free electrons' plasma energy is 2.95 eV (3.0 across c and 2.9 along c). The mean ε₁ first rises through zero at 0.42 eV, but with an ε₂ of 23 that is too damped to count as a plasmon. The lowest zero that is sharp, or has little loss, is the plasmon at 19.99 eV.", "Up to 8 eV, the mean ε₂ of the transitions between bands has local peaks of 49 at 1.7 eV and 8.0 at 6.4 eV. It is already over 1 at 0.3 eV, the lowest energy that is looked at, so no onset is given. A clear window, in which it stays under 1 just above the plasmon, is looked for only where the plasmon lies under 5 eV.", "The absorption of a small sphere of it in water has no strong, clear peak between 0.5 and 5 eV, but rises to 71 μm² per μm³ by 5 eV. The sphere's plasmon needs ε₁ near −3.5 and a small ε₂.", "From 6.83 eV to 6.95 eV, ε₁ is negative for one polarisation and positive for another, and that is the widest of several such stretches. But to count as hyperbolic it has to be larger in size than ε₂ in both, and no such range is 0.05 eV wide. Within that stretch it comes nearest at 6.91 eV, where ε is 0.14 + 6.2i across c and −0.13 + 6.1i along c."]}, "run_times": {"this_property": ["r²SCAN single point with independent-particle optics (8 atoms, 486 k-points, 70 empty bands, k·p interpolation between the k-points): 16 min on 4 vCPUs (AMD EPYC)."]}}